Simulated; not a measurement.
{"formula": "C3H3InO6", "space_group": "P6_3", "property": "point defect", "of": {"defect": "Cl on O's site", "site": ["O", "6c", 0.0196, 0.5775, 0.7601]}, "method": {"name": "HSE06 supercell at one k-point, with the atoms held where r²SCAN+rVV10 left them after a search in PBEsol, and corrected for its size", "program": "VASP 6.6.1, with our DFT code for the band gap and the permittivities, and pydefect 0.10.1 for the correction"}, "notes": ["Only the nearest neighbours are listed, so longer bonds may be left out.", "The remaining notes are on the crystal's structure and ground state.", "The gap in r²SCAN+rVV10 is typically 20 to 30% too narrow, by our tests."], "caution": "Some of these results are doubtful; see the notes after them.", "values": {"host_band_gap_eV": 6.8, "stable_charges": [1, -1], "further_charges_may_be_stable": true, "transition_levels": [{"charges": "+1/-1", "above_valence_band_eV": 3.89, "below_conduction_band_eV": 2.91}]}, "structure": {"cell": {"a": 12.521, "c": 6.734}, "sites": [["In", "6c", 0.0199, 0.3458, 0], ["H", "6c", -0.0148, 0.1419, 0.6744], ["H", "6c", 0.2039, 0.6971, 0.788], ["H", "6c", 0.2197, 0.5382, 0.268], ["C", "6c", 0.0802, 0.2182, 0.6601], ["C", "6c", 0.1251, 0.6066, 0.8239], ["C", "6c", 0.2243, 0.7639, 0.2827], ["O", "6c", 0.0196, 0.5775, 0.7601], ["O", "6c", 0.0477, 0.8485, 0.5531], ["O", "6c", 0.1124, 0.3187, 0.7478], ["O", "6c", 0.1469, 0.5374, 0.9313], ["O", "6c", 0.1555, 0.6815, 0.4043], ["O", "6c", 0.1736, 0.3647, 0.1812]], "relaxed_in": "r²SCAN+rVV10", "starting_structure": "a measured one from the Crystallography Open Database"}, "ground_state": {"method": "r²SCAN+rVV10", "program": "our DFT code", "energy_above_hull_meV_per_atom": 130, "magnetic_order": "none"}, "notes_on_the_results": {"notes": ["Charges from +1 to −1 were calculated, in a supercell of 156 atoms whose images lie 12.5 Å apart. There, at one mean-value k-point, away from Γ, VASP relaxed 13 defect structures with PBEsol, and then, with r²SCAN+rVV10, the best at each charge that the defect held. A relaxation stops, often at its first step in the second functional, once it is predicted to gain under 4 meV more in the first or 8 meV in the second, and that gain is counted. One that runs out of steps may have up to 50 meV left. The size correction (after Kumagai and Oba) uses a static permittivity of 4.6 to 5.0 by axis. Of three sites it is on the one that is lowest at a charge of +1, by 0.14 and 0.35 eV in PBEsol. Its other charges were started only there, and on another site its levels may differ. Of the six sites that O has, only three were calculated.", "VASP then ran HSE06 on three of the defect's structures and on the perfect cell, with the atoms held. Those are the states that were stable in r²SCAN or might become so, and the hybrid hasn't tested any other charge. The valence-band top is the perfect cell's highest level, moved by r²SCAN's step from its k-point to the true top, and the gap of 6.8 eV is HSE06's by our DFT code.", "As the Fermi level rises through the gap, the defect's charge goes from +1 to −1. (+1/−1) lies 3.89 eV above the valence-band top and 2.91 eV below the conduction-band bottom. It takes more than one electron at once, but there the charge 0 lies 0.05 eV higher, so near that a negative U isn't shown.", "Counting from the valence-band top, the study from r²SCAN+rVV10's energies, in the same gap, has (+1/0) at 3.74 eV; (0/−1) at 3.78 eV.", "At a charge of +1, it has 1 C at 1.73 Å, where O had 1 C at 1.26 Å, and lies 1.1 Å off the site. At a charge of −1, it has 1 C at 1.96 Å and 1 H at 2.37 Å, where O had 1 C at 1.26 Å and 1 H at 2.04 Å, and lies 1.8 Å off the site, and one O atom has moved 0.9 Å towards the defect's site.", "HSE06 often makes so wide a gap too narrow, by a few tenths of an eV or, in the widest, by over 2 eV, so levels may lie further from one edge or both than is given, and one just inside the true gap may be missed."], "on_the_method": {"known_error": "Twenty donors' levels were 0.13 eV from measured ones on average, but the eight deeper than 0.1 eV were 0.3 off and the worst 1.2."}}, "run_times": {"this_property": ["Our DFT code, r²SCAN single point, 2 runs (78 atoms): 17 s (16 k-points) and 25 s (54 k-points) on 16 vCPUs.", "Our DFT code, r²SCAN single point with band energies, 3 runs (78 atoms): from 13 s (16 k-points, bands at 3 k-points) to 29 s (16 k-points, bands at 28 k-points) on 16 vCPUs (AMD EPYC), summing to 61 s.", "Our DFT code, HSE06 single point (78 atoms, 12 k-points): 3.9 min on 32 vCPUs (Intel Xeon).", "Our DFT code, r²SCAN DFPT Γ-point phonons, permittivity and Born charges with their ground state (78 atoms, 16 k-points, further k-points of its own for the field's response): 7.1 min on 16 vCPUs (AMD EPYC).", "pydefect, finite-size charge corrections, 14 runs: 2 to 4 s each on 4 vCPUs, summing to 36 s.", "Its runs, timed or not, include those on the perfect crystal, and the semilocal search for the defect's structures."]}}